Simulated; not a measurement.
{"film": "amorphous In–Ga–Zn oxide (In:Ga:Zn = 2:3:1)", "defect": "one N in place of an O", "series": "N atoms in place of O in amorphous In–Ga–Zn oxide (In:Ga:Zn = 2:3:1), from site to site", "method": "Plane-wave PAW DFT in our DFT code, at the one k-point (¼, ¼, ¼) and at the film's own fixed lattice. r²SCAN found the structures, with the middle of a smooth cutoff at 330 eV in the searches and then at 540 eV. HSE06, DD-PBE0 and HISS are single points at those structures, at 510 eV. DD-PBE0 has 1/ε∞ = 0.282 of exact exchange, by the film's calculated ε∞, and HISS is a double range-separated hybrid. An even number of electrons was relaxed without spin, and then tested for a lower magnetic state in r²SCAN, but not in the hybrids. \"HSE06, relaxed\" is no single point, but has each structure converged again in HSE06. At each charge DFT relaxed starting structures about the site. Where a first round of those gave a form of the wanted sort, with an even number of electrons, a learned potential proposed more. The lowest form of that sort was taken, which needn't be the lowest in the cell. Where hops were searched, it then settled, step by step, into any lower minimum that it reaches with its charge kept, either over less than 0.2 eV or, if that minimum is no hop away, by a way no higher than its lowest hop. The film wasn't annealed about it. At −1 it's the ion N³⁻ at the chosen O's site, or within 2.5 Å of it. At 0 that N has one hole, and at +1 it's bonded to a neighbouring O, wherever the two then lie. A lone N with two holes, or one that is bonded to several O, wasn't searched. A single hole counts as trapped if two atoms have at least 0.45 of its spin in r²SCAN, by Hirshfeld's moments. r²SCAN tends to spread a hole, and to distort the film too little about it. It may find none where a hybrid would, and the hybrids' single points may bind one too weakly. That, or a missed form, would make the correlation energy U too low. A formation energy has the Fermi level at the same method's conduction edge, counts N from ½N₂ and O from ½O₂ at rest, and has Kumagai and Oba's correction for a charge's images. A level (q/q′) is the Fermi level at which those charges' lowest forms tie. Unless they say otherwise, levels are counted from the same method's conduction edge in the perfect cell, with its atoms at rest, so a positive one is in the band. The valence edge is that cell's highest filled level, and a level under it means that the holes would rather be in the band. Two charges' forms may lie at different places, and what is calculated from both then includes the energy of that move. The edges are from a 2×2×2 mesh through Γ. Electrons that spread over more than a quarter of the atoms are the band's, and give no value. Atoms' charges and spins, lengths and harmonic wavenumbers are r²SCAN's, the last with all but the defect's own atoms held. A free energy adds the ideal gases, those atoms' modes and an O₂'s spin states, less the chosen O's three modes for each O of the film that those atoms include or replace, and no other change in the film's vibrations or edges. To see whether the glass itself had relaxed, each of r²SCAN's forms was undone and relaxed, which can miss a gain. A form one hop away wasn't, and may include one. It's the end of a hop that was recorded, and others may end lower. In, Ga and Zn count as bonded to O, F or N within 2.65, 2.35 and 2.5 Å, and to Cl within 0.35 more. Two anions are bonded within 2.1 Å, or 2.3 with Cl. A metal's count of O leaves out an added O₂. Its bond to O is broken or made if it passes that length by 0.15 Å on both sides. Coordinates are in Å from the middle of the defect's anions, or from the O that has most of a lone hole, as are a form's distances to the chosen site and to other forms. The film's change leaves out any atom that is added or taken out, with its bonds.", "film's_making": "The film is modelled by 8 cubic, periodic and stoichiometric cells of 174 atoms, with no surface and no hydrogen of their own. A learned potential cooled each from a melt, at 10 K/ps from 1,900 to 700 K, at no pressure. r²SCAN relaxed the cells to zero pressure, though a cube keeps a shear stress of about 1 GPa, and aged them: it put a vacancy (neutral, and +2) or a proton at each O, or a hydride beside each metal atom, relaxed, undid that and relaxed again, and kept any form that was over 0.04 eV lower with no O–O or metal–metal bond. A wider search can still find lower ones. A sputtered or ALD film isn't made so, and its structure may differ.", "known_errors": "At 30 sites of ten such defects in three compositions, r²SCAN's search was repeated with up to twice the starts and other random shakes. Of their 55 forms, 51 kept their energy within 0.05 eV. The other four differed by 0.3 to 0.5 eV (20 to 35% of r²SCAN's mean gap), two each way, so a search can miss a lower form. In cells four times as large, relaxed again in r²SCAN at the lower cutoff and with no new search, 55 formation energies moved by 0.13 eV, and 39 levels by 0.12 (root mean squares; both about 9% of that gap). Those of charged added O, of two holes and of two trapped electrons moved by up to 0.5. At the same structures, 16 r²SCAN levels differed in VASP by 0.04 eV, and 47 formation energies by 0.08 (root mean squares; 3 and 6% of that gap). From each method's conduction edge, 27 two-electron levels of added O, and of N, F or Cl in an O's place, lay on average 0.60 eV higher in r²SCAN than in the RPA with G₀W₀'s edge, and 0.42 higher in HSE06 (20 and 14% of G₀W₀'s gap). DD-PBE0's and HISS's differed from the RPA's by 2 and 4% of it (root mean squares).", "lab_check": "No energy or level of this defect in an amorphous film was compared with a measurement, so those and their trends with composition are unchecked. In crystals, the enthalpies of making Zn₃N₂, GaN and InN from their metals' oxides and N₂, with O₂ given off, were compared with measured ones, at 298 K and with r²SCAN's harmonic modes. HSE06's were 8% too low (0.39 eV for each N; a root mean square), which misses our bar of 0.2 eV, DD-PBE0's 8%, r²SCAN's 6% and HISS's 3%. HSE06's changes between metals were off by 22% of the measured changes, within our bar of 50%. In crystalline ZnO, the (0/−1) level's depth under the conduction edge was compared with a measured optical threshold. HSE06's was 45% too shallow (0.95 eV), which misses our bar of 0.3 eV, r²SCAN's 72%, DD-PBE0's 30% and HISS's 27%, though a threshold can overstate a level's depth. There HSE06 puts most of the neutral form's hole on N, as is observed. The level's change between oxides is unchecked. HSE06's gap of amorphous InGaZnO₄ is 21% under measured ones, and DD-PBE0's and HISS's are 8 to 9% over.", "cell": {"atoms": "In24 Ga36 Zn12 O102", "side_Å": 13.03, "film's_density_g/cm³": 5.81}, "site": "cell 1, site 82 (In2GaZn), an O that was chosen at random, apart from its cell's others", "that_O_in_the_perfect_film": {"its_metals_(and_how_many_O_each_has)": "Ga at 1.86 Å (4 O), Zn at 2.05 Å (4 O), In at 2.10 Å (6 O), In at 2.30 Å (6 O)", "Bader_charge_e": -1.3, "electron's_potential_energy_over_the_mean_at_O_eV": 0.0, "atoms_within_3.5_Å_of_it_xyz": "O 0.00 0.00 0.00; Ga 1.21 0.43 1.34; Zn 1.20 -1.53 -0.64; In -1.99 -0.63 0.17; In -0.20 1.45 -1.78; O 2.48 -0.21 0.17; O -1.82 0.14 -1.86; O -1.26 -2.61 -0.32; O -1.87 -0.10 2.32; O -1.45 2.65 -0.27; O 1.02 2.11 1.96; O 1.22 -0.81 2.78; O 1.28 2.76 -1.15; O 0.75 -2.43 -2.30"}, "cell's_gap_eV": {"r²SCAN": 1.36, "HSE06": 2.52, "DD-PBE0": 3.54, "HISS": 3.45, "HSE06, relaxed": 2.57}, "calculated_static_permittivity_in_the_correction": 12.9, "charges": [{"charge": "+1", "starting_structures": "33", "it_is": "N bonded to an O", "bonds": ["O–N at 1.523 Å"], "its_anions": [{"atom": "O", "its_metals_(and_how_many_O_each_has)": "In at 2.08 Å (5 O), Ga at 2.13 Å (4 O)", "Bader_charge_e": -0.87}, {"atom": "N", "its_metals_(and_how_many_O_each_has)": "Zn at 1.91 Å (3 O), Ga at 1.91 Å (4 O), In at 2.25 Å (5 O)", "Bader_charge_e": -0.93}], "from_the_chosen_site_Å": 1.56, "film's_change": {"furthest_move": "Ga by 0.69 Å", "move_over_0.5_Å": "1 Ga and 3 O", "bonds_broken": "1 In–O and 2 Zn–O", "bonds_made": "2 Ga–O and 1 Zn–O"}, "atoms_within_3.5_Å_xyz": "O 0.70 0.10 0.27; N -0.70 -0.10 -0.27; Ga -0.97 0.29 1.58; Zn -0.75 -1.97 -0.67; In 2.49 0.42 -0.74; In -1.60 1.26 -1.82; O -0.70 2.02 1.99; O -0.22 2.72 -1.26; O -0.39 -1.01 2.83; O 0.43 -3.30 0.19; O 2.85 -1.62 -0.91; O 2.66 -1.12 1.95", "its_own_atoms'_wavenumbers_cm⁻¹": [831, 611, 553, 402, 270, 171], "highest_filled_Kohn–Sham_level,_where_it's_over_the_valence_edge_and_lies_at_the_defect,_from_the_conduction_edge_eV": {"r²SCAN": -0.98, "HSE06": -2.02, "DD-PBE0": -3.01, "HISS": -2.92, "HSE06, relaxed": -1.93}, "formation_energy_eV": {"r²SCAN": 5.15, "HSE06": 5.29, "DD-PBE0": 5.76, "HISS": 5.93, "HSE06, relaxed": 5.3}, "of_which_the_images'_correction_in_r²SCAN_eV": 0.08, "to_add_for_a_free_energy_eV": {"against": "1 bar of N₂ and 0.2 bar of O₂", "100 °C": -0.1}}, {"charge": "0", "starting_structures": "8, of which 2 shared their charge with a band, or had no bond to hold it and 2 spread the hole over many atoms", "its_anions": [{"atom": "N", "its_metals_(and_how_many_O_each_has)": "Ga at 1.88 Å (3 O), Zn at 1.98 Å (3 O), In at 2.19 Å (5 O), In at 2.21 Å (5 O)", "Bader_charge_e": -1.32, "spin": 0.45}], "atoms_with_at_least_0.1_of_the_hole's_spin": [{"atom": "N", "its_metals_(and_how_many_O_each_has)": "Ga at 1.88 Å (3 O), Zn at 1.98 Å (3 O), In at 2.19 Å (5 O), In at 2.21 Å (5 O)", "Bader_charge_e": -1.32, "spin": 0.45, "is_the_defect's_own_atom": true}, {"atom": "O", "its_metals_(and_how_many_O_each_has)": "Ga at 1.88 Å (3 O), In at 2.08 Å (5 O), Zn at 2.09 Å (3 O)", "Bader_charge_e": -1.15, "spin": 0.29, "from_the_first_Å": 2.37, "is_the_defect's_own_atom": false}], "from_the_chosen_site_Å": 0.17, "film's_change": {"furthest_move": "Ga by 0.11 Å"}, "atoms_within_3.5_Å_xyz": "N 0.00 0.00 0.00; Ga 1.02 0.42 1.52; Zn 1.00 -1.63 -0.51; In -2.07 -0.67 0.25; In -0.28 1.40 -1.69; O 2.33 -0.28 0.37; O -2.00 0.16 -1.76; O -1.40 -2.67 -0.23; O -1.56 2.61 -0.15; O -1.95 -0.13 2.40; O 0.96 2.13 2.09; O 1.18 2.77 -1.06; O 1.09 -0.82 2.95; O 0.63 -2.52 -2.21", "formation_energy_eV": {"r²SCAN": 4.85, "HSE06": 5.02, "DD-PBE0": 5.08, "HISS": 5.31, "HSE06, relaxed": 5.02}}, {"charge": "−1", "starting_structures": "25", "it_is": "a nitride ion", "its_anions": [{"atom": "N", "its_metals_(and_how_many_O_each_has)": "Ga at 1.88 Å (3 O), Zn at 1.91 Å (3 O), In at 2.13 Å (4 O), In at 2.20 Å (5 O)", "Bader_charge_e": -1.55}], "from_the_chosen_site_Å": 0.27, "film's_change": {"furthest_move": "O by 0.91 Å", "move_over_0.5_Å": "2 O", "bonds_broken": "1 Zn–O", "bonds_made": "1 Ga–O and 1 Zn–O"}, "atoms_within_3.5_Å_xyz": "N 0.00 0.00 0.00; Ga 1.04 0.41 1.51; Zn 0.64 -1.73 -0.48; In -2.06 -0.44 0.29; In -0.30 1.43 -1.64; O -2.16 0.37 -1.87; O 2.74 -0.17 1.08; O -1.47 -2.55 -0.25; O -1.65 2.62 -0.08; O 0.83 2.13 2.12; O 1.14 2.81 -0.99; O -2.08 -0.07 2.47; O 0.95 -0.75 3.04; O 0.48 -2.54 -2.25", "its_own_atoms'_wavenumbers_cm⁻¹": [694, 594, 491], "formation_energy_eV": {"r²SCAN": 3.92, "HSE06": 3.71, "DD-PBE0": 3.33, "HISS": 3.6, "HSE06, relaxed": 3.65}, "of_which_the_images'_correction_in_r²SCAN_eV": 0.1, "to_add_for_a_free_energy_eV": {"against": "1 bar of N₂ and 0.2 bar of O₂", "100 °C": -0.05}}], "between_the_charges'_forms_in_r²SCAN_Å": {"+1 and 0": 1.4, "+1 and −1": 1.4, "0 and −1": 0.1}, "levels_from_the_conduction_edge_eV": {"(+1/−1)": {"r²SCAN": -0.61, "HSE06": -0.79, "DD-PBE0": -1.22, "HISS": -1.17, "HSE06, relaxed": -0.82}, "(+1/0)": {"r²SCAN": -0.3, "HSE06": -0.26, "DD-PBE0": -0.68, "HISS": -0.62, "HSE06, relaxed": -0.29}, "(0/−1)": {"r²SCAN": -0.92, "HSE06": -1.31, "DD-PBE0": -1.75, "HISS": -1.71, "HSE06, relaxed": -1.36}}, "those_levels_over_the_valence_edge_eV": {"(+1/−1)": {"r²SCAN": 0.74, "HSE06": 1.73, "DD-PBE0": 2.32, "HISS": 2.28, "HSE06, relaxed": 1.75}, "(+1/0)": {"r²SCAN": 1.05, "HSE06": 2.26, "DD-PBE0": 2.86, "HISS": 2.83, "HSE06, relaxed": 2.29}, "(0/−1)": {"r²SCAN": 0.43, "HSE06": 1.21, "DD-PBE0": 1.79, "HISS": 1.73, "HSE06, relaxed": 1.21}}, "correlation_energy_U,_the_second_electron's_level_less_the_first's_eV": {"r²SCAN": -0.62, "HSE06": -1.05, "DD-PBE0": -1.07, "HISS": -1.1, "HSE06, relaxed": -1.08}, "stablest_of_these_charges_at_the_conduction_edge,_before_any_hop": {"r²SCAN": "−1", "HSE06": "−1", "DD-PBE0": "−1", "HISS": "−1", "HSE06, relaxed": "−1"}, "those_methods_agree_on_it": true, "formation_energy_of_this_site's_bare_vacancy,_before_any_settling_elsewhere,_by_charge_eV": {"+2": {"r²SCAN": 2.33, "HSE06": 2.6, "DD-PBE0": 3.54, "HISS": 3.73, "HSE06, relaxed": 2.62}, "0": {"r²SCAN": 3.43, "HSE06": 3.26, "DD-PBE0": 3.36, "HISS": 3.81, "HSE06, relaxed": 3.25}}, "energy_of_filling_it_from_½N₂,_with_electrons_at_the_conduction_edge_eV": {"from charge 0 to −1": {"r²SCAN": 0.5, "HSE06": 0.45, "DD-PBE0": -0.04, "HISS": -0.21, "HSE06, relaxed": 0.41}, "from charge +2 to −1": {"r²SCAN": 1.59, "HSE06": 1.11, "DD-PBE0": -0.22, "HISS": -0.13, "HSE06, relaxed": 1.03}}, "note_on_the_runs": "A run of rough relaxations has up to four, with the time of all and the steps of the longest.", "run_times": ["rough r²SCAN relaxations of a search, in our DFT code, 33 runs (174 atoms): 87 to 1,288 s each on 4 vCPUs (AMD EPYC, Intel Xeon).", "relaxations with a learned potential, and not DFT, 2 runs (174 atoms): 6 to 7 s each on one shared H100.", "r²SCAN relaxation and single point, in our DFT code, 3 runs (174 atoms): 193 to 715 s each on 8 vCPUs (AMD EPYC, Intel Xeon).", "single points in HSE06, DD-PBE0, HISS, with the search for lower states, in our DFT code, 3 runs (174 atoms): 46 to 133 s each on one H100.", "HSE06 relaxation and single point, in our DFT code, 3 runs (174 atoms): 33 to 68 s each on one H100.", "r²SCAN force constants by finite differences, in our DFT code, 3 runs (174 atoms): 170 to 470 s each on 8 vCPUs (AMD EPYC).", "the molecule N₂ in each method, with its modes, in our DFT code (2 atoms): 356 s on 8 vCPUs (Intel Xeon).", "the molecule O₂ in each method, in our DFT code (2 atoms): 42 s on one H200.", "rough r²SCAN relaxations of a search, in our DFT code (174 atoms): 13 s on one H200.", "r²SCAN relaxation and single point, in our DFT code (174 atoms): 17 s on one H200.", "single points in HSE06, DD-PBE0, HISS, with the search for lower states, in our DFT code (174 atoms): 57 s on one H200.", "HSE06 relaxation and single point, in our DFT code (174 atoms): 25 s on one H200.", "single points in r²SCAN, HSE06, DD-PBE0, HISS, with the search for lower states, in our DFT code (174 atoms): 138 s on one H200.", "single points in HSE06, with the search for lower states, in our DFT code (174 atoms): 40 s on one H200."]}